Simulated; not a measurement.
{"formula": "C9H7BrCuN3O2", "space_group": "P-1", "property": "refractive index and optical absorption", "method": {"name": "r²SCAN+rVV10 by independent particles, moved to HSE06's gap, without excitons, local fields, phonons or spin–orbit coupling", "program": "dft", "known_error": "In our tests on 54 crystals with direct gaps over 1.2 eV, it missed the refractive index measured below the gap by 3% on average, while Abbe numbers were about a quarter too high, and absorption near the edge was often only half the measured."}, "notes": ["Local fields would lower the index and the absorption most for light polarised perpendicular to its chains.", "The onsets share the error of HSE06's gap. In our tests on 80 compounds of Cu or Ag, HSE06 missed the measured gap by 0.35 eV on average, and was usually too narrow.", "Coordinates of k are in the reciprocal axes of the conventional cell.", "The remaining notes are on the crystal's structure and ground state.", "r²SCAN binds monovalent Cu in halides too weakly against divalent Cu and the metal, by 0.3 to 0.5 eV for each Cu atom in our tests against measurement. So it makes the real CuCl, CuBr and CuI unstable, and halides with less Cu too stable.", "r²SCAN+rVV10 puts Cu's and Ag's filled d levels too high, so such a compound's gap is typically 0.6 to 1.1 eV too narrow, and can close."], "caution": "The crystal's structure or ground state is in some doubt; see the notes after the results.", "structure": {"cell": {"a": 3.817, "b": 6.545, "c": 18.877, "alpha": 93.52, "beta": 91.83, "gamma": 96.35}, "sites": [["Cu", "2i", 0.1232, 0.198, 0.0222], ["C", "2i", -0.0036, 0.9107, 0.8284], ["C", "2i", 0.1529, 0.6196, 0.8501], ["C", "2i", 0.2036, 0.8342, 0.4307], ["C", "2i", 0.474, 0.3469, 0.746], ["C", "2i", 0.3789, 0.5392, 0.7302], ["C", "2i", 0.442, 0.5116, 0.3894], ["C", "2i", 0.3482, 0.7053, 0.3745], ["C", "2i", 0.6106, 0.2255, 0.6935], ["C", "2i", 0.4215, 0.6113, 0.6627], ["O", "2i", 0.1733, 0.78, 0.492], ["O", "2i", 0.1117, 0.0097, 0.4103], ["N", "2i", -0.0023, 0.2254, 0.1198], ["N", "2i", 0.1303, 0.8487, 0.7688], ["N", "2i", 0.2309, 0.6619, 0.783], ["H", "2i", 0.1113, 0.9444, 0.1639], ["H", "2i", 0.2106, 0.4835, 0.8757], ["H", "2i", 0.0076, 0.0892, 0.4509], ["H", "2i", 0.4416, 0.2914, 0.7986], ["H", "2i", 0.4072, 0.4571, 0.442], ["H", "2i", 0.6843, 0.0757, 0.7049], ["H", "2i", 0.345, 0.7605, 0.6516], ["Br", "2i", 0.4027, 0.7583, 0.053]], "relaxed_in": "r²SCAN+rVV10", "starting_structure": "a measured one from the Crystallography Open Database"}, "values": {"refractive_index_at_long_wavelengths": 1.92, "electronic_permittivity": 3.7, "refractive_index_at_589_nm": 2.05, "refractive_index_at_589_nm_by_polarisation": {"at 31° from a": 1.71, "at 35° from b": 1.98, "at 37° from c": 2.4}, "birefringence_at_long_wavelengths": 0.512, "birefringence_at_589_nm": 0.689, "abbe_number": null, "onset_of_direct_absorption_at_1_per_μm_eV": 2.31, "onset_above_band_gap_eV": 0.03, "onset_of_direct_absorption_at_10_per_μm_eV": 4.47, "direct_absorption_at_589_nm_per_μm": 0, "efficiency_of_an_ideal_solar_cell_0.5_μm_thick_by_direct_absorption_percent": 15.8}, "ground_state": {"method": "r²SCAN+rVV10", "program": "dft", "energy_above_hull_meV_per_atom": 228, "magnetic_order": "none"}, "notes_on_the_results": {"notes": ["Every transition is moved up by 1.10 eV, which makes the least direct gap 2.28 eV, as in HSE06. That is also its band gap.", "The transition across r²SCAN+rVV10's least direct gap, at the zone-boundary point k = (0, 0.5, −0.5), is forbidden or nearly so: its Kane energy 2|p|²/m is under 0.01 eV. The first transition at that point whose mean Kane energy is 1 eV or more lies 2.34 eV higher.", "Some polarisation reaches 1 per μm at 2.29 eV, and at 3.06 eV all of them do, a spread of 0.77 eV. The first polarisation lies at 32° from c and the last at 37° from b, 83° apart.", "Up to 9 eV, the mean ε₂, smoothed, has 5 peaks, of which the lowest in energy and the most prominent are 0.72 at 2.6 eV, 4.8 at 4.8 eV, 2.8 at 6.0 eV and 2.7 at 8.7 eV.", "The mean index rises by 0.0556 from 656 to 486 nm, for an Abbe number of 18.9, which doesn't count, since the crystal absorbs at or near those wavelengths.", "Sunlight (AM1.5G) offers 9.3 mA/cm² above the band gap of 2.28 eV, of which a film 500 nm thick on a mirror, with no reflection at its front, absorbs 8.7. With only the radiative loss of a perfect absorber with that gap, a film's efficiency would be 15.8%.", "The remaining notes are on the crystal's structure and ground state.", "The crystal's relaxation moved far from the starting structure.", "Its volume ends 10% smaller and its cell's b ends 13% shorter than in the measured structure from which it began. The calculation leaves out thermal and zero-point expansion."]}, "run_times": {"this_property": ["HSE06 single point with band energies (46 atoms, 36 k-points, bands at 8 k-points): 84 s on 32 vCPUs (AMD EPYC).", "r²SCAN+rVV10 single point with independent-particle optics, 2 runs (46 atoms, 42 k-points): 50 s (1 k-point for the optics, 56 empty bands) and 7.3 min (113 empty bands) on 16 vCPUs (AMD EPYC).", "Together these used 2.9 vCPU-hours."]}}